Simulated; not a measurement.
{"step": "SiHCl* → SiCl* + H*", "face": "NiSi₂(111)", "about": "Part of a network of reactions for the thermal atomic layer deposition of NiSi2 on itself. The slab was cut from the crystal at rev-vdW-DF2's lattice (a = 5.437 Å), and is 10.9 Å thick, with its lowest 50% of atoms held and Si outermost. In rev-vdW-DF2 it had the lowest surface energy of 18 endings of 9 low-index faces that aren't polar, each in its smallest cell, at chemical potentials midway between those of the film's equilibria with its two neighbouring solids. In rev-vdW-DF2's tests of this slab with Cl, CO and an adatom, a finer k-mesh than the energies' moved an energy of adsorption by up to 0.02 eV (2.5%), a wider cell (where the site was the same) by 0.009 eV (1.1%), and more held layers by 0.01 eV (1.2%), where the percentages are of those energies' mean size.", "method": "Plane-wave PAW DFT in our DFT code. rev-vdW-DF2 made the structures and vibrations, from starts that learned potentials proposed, and r²SCAN+rVV10, optB88-vdW and RPBE are single points on those structures. optB88-vdW is close kin to rev-vdW-DF2, so their agreement shows little, and RPBE has no dispersion, so it binds large fragments too weakly. A star marks what is adsorbed. Each fragment is alone in its cell on a clean face, where a film that grows is crowded and rough. Energies are electronic, with no zero-point energy unless they say so. The slab is Ni36Si72, with its lowest 54 atoms held, in a cell of 1.15 nm² by 27.5 Å, with a dipole correction. Its k-mesh is 2×2 shifted for structures and 3×3 shifted for energies, which are extrapolated from a Gaussian smearing of 0.2 eV. Each energy had a search for lower electronic states. rev-vdW-DF2's also tested for a magnet, and the other methods have spin only where it found one. Wavenumbers are with the slab held still, so by the reduced mass the stretch of a bond to one of its atoms is too low, by up to about half where that atom is much the lighter. Reactants and products are each at their lowest found, and apart, from runs that aren't among those timed here. Atoms count as bonded within 1.22 times the sum of their covalent radii plus 0.1 Å, and hollows of different stacking aren't told apart.", "search": "The learned potential PET-MAD began 18 scans and 40 guesses with the bonds half made, and refined the lowest, which it also tried at 24 other places. Another learned potential climbed from 32 copies of the lowest tops. DFT tried 3 of the lowest paths, and a lower one may exist. Moves between sites and conformers are taken to be faster than the step. One calculator jumped between all these structures, which is the likely cause of any warning on its trajectory's energy.", "known_errors": ["Against 15 barriers of small molecules on Ru, Rh, Ir and NiAl, derived from measurements (three are those of functionals that match molecular beams, one of them RPBE), the mean absolute error was 0.41 eV (46% of the mean size) in rev-vdW-DF2, 0.50 (55%) in r²SCAN+rVV10, 0.35 (39%) in optB88-vdW and 0.16 (18%) in RPBE. On average rev-vdW-DF2 put the 7 from the gas 0.56 eV (77%) too low, the 5 splittings on the surface 0.29 eV (31%) too low and the 3 recombinations 0.28 eV (22%) too high. In rev-vdW-DF2, 29 differences between them of over 0.2 eV (0.87 on average) were 58% off, and 86% had the right sign. So rev-vdW-DF2 missed our pass mark (0.2 eV and 25%, with differences under 50% off and 85% right in sign). RPBE met it. Trends between faces are barely tested. No measured case had a halogen, a precursor or a large ligand, or was on Mo or a silicide.", "A random 162 steps were searched again on PET-MAD alone, about three times as hard and from another seed. In rev-vdW-DF2 its top was over 0.1 eV lower (about 14% of a typical barrier) in 24, and that much higher in 11. Only 10 of the lower ones were converged saddles that lead to the products, and those were at most 0.5 eV lower.", "As a test of the program alone, VASP made r²SCAN+rVV10 single points on the same structures for 1099 steps of smaller fragments without spin. Its barriers differed from our DFT code's by a mean 0.004 eV (0.6% of their mean size), and by at most 0.03."], "outcome": "The top is a saddle that was converged on DFT's forces, with a negative curvature along its mode. DFT relaxations from its two sides gave the structures before and after it. Those could stop at 0.05 eV/Å, so either may be a shelf and no true minimum.", "top_above_the_reactants_eV": {"rev-vdW-DF2": 0.39, "r²SCAN+rVV10": 0.36, "optB88-vdW": 0.46, "RPBE": 0.38, "range": "0.10 eV, 25% of their mean size (0.10 eV without RPBE)"}, "reaction_energy_eV": {"rev-vdW-DF2": 0.02, "r²SCAN+rVV10": -0.05, "optB88-vdW": 0.03, "RPBE": 0.03, "range": "0.08 eV, of values near zero (0.08 eV without RPBE)", "signs": "too near zero to tell"}, "rates": {"about": "By transition-state theory, at kT/h over the highest in free energy of the top and the two sides, with no tunnelling, diffusion or count of equivalent paths. Where two fragments meet, a constant is per site, and is to be multiplied by both coverages. The adsorbate's atoms vibrate harmonically on a rigid slab, with imaginary modes and those under 50 cm⁻¹ raised to that, which understates the entropy of what is loosely bound.", "°C": [200, 300, 400], "forward": {"rev-vdW-DF2_zero_point_change_to_the_top_eV": -0.09, "rev-vdW-DF2_prefactor_over_the_top_at_300_°C_per_s": "6.1e+12", "log10_rate_constant_per_s": {"rev-vdW-DF2": [9.6, 10.2, 10.6], "r²SCAN+rVV10": [9.9, 10.5, 10.9], "optB88-vdW": [8.8, 9.5, 10.1], "RPBE": [9.6, 10.2, 10.7], "range": [1.1, 1.0, 0.8], "range_without_RPBE": [1.1, 1.0, 0.8]}}, "backward": {"rev-vdW-DF2_zero_point_change_to_the_top_eV": -0.07, "rev-vdW-DF2_prefactor_over_the_top_at_300_°C_per_s": "4.2e+12", "log10_rate_constant_per_s": {"rev-vdW-DF2": [9.4, 10.0, 10.4], "r²SCAN+rVV10": [9.0, 9.7, 10.1], "optB88-vdW": [8.8, 9.5, 10.0], "RPBE": [9.6, 10.1, 10.5], "range": [0.8, 0.6, 0.5], "range_without_RPBE": [0.6, 0.5, 0.4]}}}, "in_rev-vdW-DF2": {"apart": {"SiHCl*": "Si to 1 Ni and 2 Si", "H*": "H to 1 Si", "SiCl*": "Si to 1 Ni and 2 Si"}, "along_the_path": {"before": {"eV_against_the_top_on_the_structures_mesh": -0.37, "parting_Si1–H2_Å": 1.5, "bonded": "Si to 1 Ni and 2 Si"}, "top": {"eV_against_the_top_on_the_structures_mesh": 0.0, "parting_Si1–H2_Å": 1.93, "bonded": "Si to 1 Ni and 2 Si; H to 1 Si"}, "after": {"eV_against_the_top_on_the_structures_mesh": -0.46, "parting_Si1–H2_Å": 3.58, "bonded": "Si to 1 Ni and 2 Si; H to 1 Si"}}, "at_the_top": {"bonds_to_the_slab_Å": {"Si1–Si(s)": [2.38, 2.38], "Si1–Ni(s)": [2.52], "H2–Si(s)": [1.71]}, "own_bonds_Å": {"Si1–Cl3": 2.08}, "bader_charge_e": -0.25, "bader_charges_e": {"Si1": 0.88, "H2": -0.39, "Cl3": -0.73}, "work_function_eV": {"clean": 4.74, "with_it": 4.93}, "d_band_centre_of_the_bonded_atoms_when_clean_eV": -2.67, "largest_move_of_a_slab_atom_Å": 0.19, "wavenumbers_cm-1": "695i 57 67 157 197 280 515 688 1055", "structure_Å": "Si1 0.00 0.00 1.45; H2 1.67 0.96 1.40; Cl3 -0.91 -0.52 3.25; Ni(s) -1.07 -0.62 -0.75; Si(s) -1.04 1.65 0.08; Si(s) 0.91 -1.72 0.07; Si(s) 2.65 1.53 0.11"}}, "run_times": ["a search for a fragment's poses with the learned potential PET-MAD (111 atoms): 288 s on 16 vCPUs (AMD EPYC).", "a search for a step's saddles with the learned potential PET-MAD (111 atoms): 1,526 s on 16 vCPUs (Intel Xeon).", "rev-vdW-DF2 search for a saddle and its ends in our DFT code, with the learned potential PET-MAD choosing the steps, 2 runs (111 atoms): 778 to 810 s each on 16 vCPUs (AMD EPYC, Intel Xeon).", "rev-vdW-DF2 relaxation of a slab in our DFT code (108 atoms): 33 s on 16 vCPUs (AMD EPYC).", "rev-vdW-DF2 single point on a slab in our DFT code, with a search for lower electronic states, 3 runs (108 to 111 atoms): 26 to 323 s each on 16 vCPUs (AMD EPYC).", "r²SCAN+rVV10 single point on a slab in our DFT code, with a search for lower electronic states, 2 runs (108 to 111 atoms): 128 to 162 s each on 16 vCPUs (AMD EPYC).", "optB88-vdW single point on a slab in our DFT code, with a search for lower electronic states, 2 runs (108 to 111 atoms): 47 to 99 s each on 16 vCPUs (AMD EPYC).", "RPBE single point on a slab in our DFT code, with a search for lower electronic states, 2 runs (108 to 111 atoms): 45 to 51 s each on 16 vCPUs (AMD EPYC).", "searches for saddles and their ends with a learned potential, and not DFT (111 atoms): 15 s on one shared H100.", "rev-vdW-DF2 force constants of an adsorbate by finite differences in our DFT code (111 atoms): 304 s on 16 vCPUs (AMD EPYC)."]}